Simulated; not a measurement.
{"formula": "RuIrO4", "space_group": "Cmmm", "property": "pair of antisites", "of": {"defect": "Ir and Ru on each other's sites", "charge": 0}, "method": {"name": "r²SCAN supercell, relaxed in a fixed cell", "program": "dft", "known_error": "It wasn't checked against measurement; in seven tests a larger cell changed it by up to 0.34 eV, and may change it by more where the two atoms aren't neighbours or leave their sites."}, "notes": ["Those differ slightly, which adds to the error of any difference between the runs, and can by itself fail a check.", "Two nearby atoms of unlike elements, from among Ir and Ru, were exchanged in an antiferromagnetic supercell of 96 atoms that repeats every 10.9 Å, and all atoms were relaxed in the fixed cell.", "The values leave out spin–orbit coupling.", "The remaining notes are on the crystal's structure and ground state.", "Without a U, r²SCAN can turn an insulating oxide or halide with moments into a metal.", "The magnetic orders were compared without spin–orbit coupling, which is strong on Ru, and can change which is lowest.", "r²SCAN can give a metal moments that are too large, or that the real one lacks, and can choose the wrong order."], "structure": {"cell": {"a": 6.348, "b": 6.344, "c": 3.137}, "sites": [["Ru", "2a", 0, 0, 0], ["Ir", "2c", 0.5, 0, 0.5], ["O", "4h", 0.1919, 0, 0.5], ["O", "4i", 0, 0.307, 0]], "relaxed_in": "r²SCAN", "starting_structure": "a calculated one from the Open Quantum Materials Database"}, "values": {"energy_to_exchange_two_nearby_atoms_eV": 0.09}, "ground_state": {"method": "r²SCAN", "program": "dft", "energy_above_hull_meV_per_atom": 0, "magnetic_order": "antiferromagnetic"}, "notes_on_the_results": {"notes": ["The pair is Ir–Ru (3.54 Å), whose exchange takes 0.09 eV.", "The mean distance to the atoms that were nearest to each site goes from 1.98 to 1.97 Å with Ru on Ir's site (6 O) and from 1.97 to 1.98 Å with Ir on Ru's site (6 O).", "The exchanged atoms' moments: Ru +0.4 μB, against +0.5 on its own site. Each is counted in a sphere whose size follows the atom's shortest bond, so part of a change can come from that. It has a net moment of 0.26 μB.", "A learned potential (PET-OMat) gave DFT its first guess, and found no other low minimum by pushing the atoms around this pair, leaving aside any in which it goes back."]}, "run_times": {"this_property": ["The learned potential PET-OMat, relaxations of a supercell with an antisite pair (96 atoms, 1 defect position): 53 s on 16 vCPUs (AMD EPYC).", "r²SCAN relaxation in a fixed cell, 2 runs (96 atoms, 24 k-points, spin-polarised, 4 steps): 5.0 to 6.8 min each on 16 vCPUs (AMD EPYC).", "r²SCAN single point, 3 runs (96 atoms, 24 k-points, spin-polarised): 4.8 to 5.4 min each on 16 vCPUs (AMD EPYC), summing to 15 min.", "r²SCAN single point, 2 runs (12 atoms, spin-polarised): 21 s (192 k-points) and 2.3 min (1,440 k-points) on 4 vCPUs (Intel Xeon 6975P-C).", "r²SCAN single point (96 atoms, 180 k-points, spin-polarised): 51 min on 32 vCPUs (Intel Xeon).", "r²SCAN single point (96 atoms, 24 k-points, spin-polarised): 58 min on 16 vCPUs (AMD EPYC).", "Together these used 50 vCPU-hours.", "Its runs, timed or not, include those on the perfect crystal."]}}